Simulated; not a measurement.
{"material": "amorphous SiO₂/largely crystalline HfO₂ with an oxide layer of 50% Sn and 50% W, at 10.9×10¹⁴ cations/cm²", "family": "thinner and thicker dipole layers between amorphous silica and largely crystalline hafnia", "design": {"dopant": "W", "codopant": "Sn", "share": 50, "cations": 12}, "added_cations_1e14_per_cm2": {"Sn": 5.44, "W": 5.44}, "method": "Learned potentials made this structure. NEP89 quenched the two films, and PET-MAD relaxed them, and then, with every mass set to 25 u, melted the middle of the stack at 5000 K, held it at 3200 K for 4.5 ps, cooled it to 1400 K in 9 ps and then to 100 K, and relaxed it. r²SCAN at 500 eV (PAW, Γ point, dipole correction) then relaxed it for up to 12 steps, towards 0.12 eV/Å. Atoms tagged 0 stayed where the potentials put them, and those tagged 2 moved as one body. The undoped stacks' and crystalline oxides' values were calculated beforehand in the DFT code, with the same PAW files. A threshold shift is the vacuum step of a blank, which is the same stack with a layer of HfO₂, less this stack's. The blank's layer has as many cations as this one. What HSE06 adds to the blank is taken from a blank with eight. No cell was tested for whether bonds still join the silica to the hafnia.", "check_against_measurements": "At this dose the method failed its check. With La, Al and Y, mean shifts from the blank were 0.37 V off, where predicting no shift gives 0.29, though the three came out in the measured order. From the stack with no layer, which wasn't the check's zero, they were 0.20 V off. The measured values were interpolated or scaled from other doses, and the other elements and quantities are unchecked at this one. No measured shift was compared for Sn. No measured shift was compared for W.", "limits": "There is no silicon channel, gate metal or fixed charge, and the layer was put at the interface by hand. The potentials have no explicit long-range electrostatics. PET-MAD's energies favour large dipoles more than r²SCAN's do, so it probably exaggerates differences between layers. The slab's free faces can set its gap. The melt's height is fixed by an assumed volume for each oxide, which the added thickness mostly repeats.", "note": "This is one small glass. Its step scatters from glass to glass by 0.6 to 1.2 V, depending on the layer, so only the mean of many is a prediction. A state's shares are as the DFT code divides it among the atoms, and another division would give other shares.", "zero_of_the_shifts": "The blank only adds HfO₂ to HfO₂, which should shift nothing, yet its vacuum step lies 0.41 ± 0.05 V from that of the stack with no layer, for an unknown cause. So the zero of these shifts is unsure by about that much, and those from the blank were mostly more negative than the measured ones.", "threshold_shift_of_all_cells_V": {"mean": -0.424, "standard_error": 0.084, "cells": 115, "mean_from_the_stack_with_no_layer": -0.031}, "r2SCAN": {"vacuum_step_hafnia_less_silica_eV": -0.554, "slab_gap_eV": 2.022, "highest_filled_state_shares": {"Si": 0.0, "O": 0.95, "Hf": 0.05, "W": 0.0, "Sn": 0.0}, "lowest_empty_state_shares": {"Si": 0.03, "O": 0.52, "Hf": 0.0, "W": 0.16, "Sn": 0.28}, "threshold_shift_V": -1.439, "largest_force_left_eV_per_angstrom": 0.283, "dopants": {"Sn": {"effective_coordination_number": 4.87, "oxygen_bond_angstrom": 2.03, "share_of_its_oxygens_on_Si": 0.48, "share_of_its_oxygens_on_Hf": 0.0}, "W": {"effective_coordination_number": 4.35, "oxygen_bond_angstrom": 1.828, "share_of_its_oxygens_on_Si": 0.07, "share_of_its_oxygens_on_Hf": 0.52}}, "Si_O_Si_bridges": 42, "oxygens_on_one_Si": 12, "O_O_bonds": 0}, "structure_from_the_learned_potentials": {"cell_angstrom": [10.5, 10.5, 32.0], "elements": "Si Si Si O O Si O Si O O O O O Si O Si O Si O O O Si O O Si O O O O O Si Si Si O Si Si O Si O O O O Si O Si O O O O O Si Si O O O Si Si O O O Si O O Si O O O O O O O O O O Hf O Hf Hf Hf O O Hf O O O O O O Hf Hf O Hf Hf O O Hf Hf O O Hf Hf Hf O O O Hf O Hf O Hf Hf O O O O O Hf O O Hf O O O O O O O O O O Hf O O O O O Hf O O Hf O O O Hf W O O O O O O O O Sn W Sn W O O O O Sn O O O W O O O O O O O O Sn O W O Sn O O O W O Sn O", "tags": "011111111000010101011101111100100011001111100111110000000001000010010111211122221121122112212122121221212111221211121122111121211211222121222221111111111111111111111111111111111111111111", "positions_angstrom": [[6.223, 4.49, 6.618], [6.247, 3.986, 9.757], [9.316, 2.314, 11.359], [2.664, 2.908, 11.545], [9.913, 4.423, 14.544], [1.223, 5.598, 10.873], [1.006, 4.879, 9.447], [0.884, 7.932, 14.38], [3.891, 0.823, 16.854], [4.187, 0.811, 5.968], [7.568, 8.087, 6.069], [6.368, 3.982, 8.146], [7.666, 4.291, 5.87], [5.375, 5.388, 13.575], [9.73, 7.758, 7.55], [2.981, 9.626, 12.563], [4.166, 2.169, 8.162], [6.45, 1.105, 10.984], [9.373, 4.705, 7.805], [10.416, 9.046, 14.983], [6.42, 1.205, 12.62], [1.738, 2.048, 12.564], [4.89, 8.663, 6.423], [1.644, 2.735, 14.033], [9.935, 5.388, 13.253], [7.125, 5.173, 10.434], [8.464, 5.734, 12.731], [6.691, 9.863, 10.621], [3.679, 10.112, 8.261], [10.27, 10.38, 7.278], [6.9, 9.458, 9.007], [9.988, 9.17, 8.292], [6.169, 7.696, 6.878], [6.127, 0.39, 8.443], [7.41, 6.24, 11.632], [3.656, 4.187, 11.446], [9.416, 6.224, 5.521], [9.2, 7.764, 6.016], [9.553, 3.17, 9.996], [2.78, 5.536, 11.254], [2.4, 0.596, 12.797], [0.349, 4.844, 12.012], [1.103, 8.686, 10.514], [8.571, 9.499, 8.969], [10.389, 3.931, 8.817], [7.985, 7.604, 10.996], [6.771, 2.545, 10.283], [5.659, 4.282, 19.501], [0.796, 7.123, 10.682], [8.43, 0.924, 11.081], [9.216, 4.729, 6.174], [3.746, 9.859, 6.641], [6.428, 7.874, 8.502], [5.076, 3.48, 6.013], [2.205, 9.547, 6.1], [0.645, 10.102, 5.945], [0.906, 2.618, 6.275], [0.977, 9.071, 8.912], [0.717, 1.18, 5.473], [4.7, 4.132, 10.225], [3.995, 2.358, 6.542], [5.842, 6.102, 6.58], [2.51, 2.918, 6.15], [4.596, 0.791, 8.924], [4.806, 0.978, 10.506], [0.59, 2.769, 7.895], [10.373, 3.712, 5.599], [10.469, 9.45, 11.39], [10.183, 8.895, 5.25], [6.018, 6.414, 12.487], [2.721, 8.947, 16.916], [4.415, 4.305, 12.859], [9.78, 4.716, 24.928], [9.462, 3.689, 21.601], [4.809, 5.034, 21.375], [4.292, 3.322, 22.381], [1.031, 0.581, 25.221], [6.28, 8.489, 26.318], [2.776, 3.243, 26.32], [6.28, 9.963, 24.929], [9.922, 8.68, 20.506], [9.765, 7.621, 22.714], [6.28, 1.991, 24.735], [6.678, 3.918, 21.877], [5.583, 1.2, 20.829], [4.528, 1.946, 26.693], [1.03, 1.951, 26.693], [4.579, 0.799, 23.094], [6.372, 7.74, 22.649], [9.78, 3.245, 26.321], [2.781, 9.966, 24.935], [9.891, 2.011, 22.595], [6.277, 3.242, 26.32], [1.074, 0.744, 16.035], [1.03, 7.199, 26.694], [9.783, 8.494, 26.322], [1.082, 9.945, 21.17], [2.78, 1.993, 24.735], [4.167, 6.368, 19.455], [4.53, 0.579, 25.22], [4.528, 5.828, 25.214], [0.442, 2.656, 19.371], [6.283, 7.24, 24.731], [4.61, 6.197, 23.08], [8.026, 1.946, 26.692], [2.708, 7.305, 22.579], [6.469, 4.5, 14.34], [2.688, 2.065, 22.536], [8.031, 7.196, 26.687], [1.029, 5.832, 25.218], [8.123, 5.21, 21.191], [1.026, 4.393, 26.747], [6.494, 6.049, 17.51], [4.52, 3.96, 17.017], [0.997, 0.72, 23.03], [4.528, 4.387, 26.741], [0.955, 4.703, 21.553], [1.057, 3.304, 23.073], [9.786, 1.995, 24.737], [2.781, 8.492, 26.32], [0.063, 6.882, 13.519], [1.62, 9.928, 18.884], [1.022, 6.126, 23.159], [8.109, 6.085, 23.044], [8.028, 4.389, 26.743], [8.757, 2.548, 19.21], [9.782, 9.966, 24.934], [8.479, 3.134, 12.476], [10.398, 1.105, 20.756], [6.279, 4.713, 24.928], [2.843, 7.972, 18.858], [2.8, 5.577, 21.429], [4.531, 7.194, 26.687], [2.779, 7.243, 24.733], [9.791, 7.245, 24.734], [7.844, 9.464, 13.477], [8.029, 5.828, 25.216], [4.351, 8.681, 22.466], [2.777, 4.715, 24.932], [8.03, 0.578, 25.22], [4.532, 9.636, 26.745], [8.028, 9.638, 26.746], [1.032, 9.641, 26.75], [6.143, 2.13, 22.581], [4.77, 10.092, 21.118], [4.305, 9.394, 19.519], [2.26, 8.614, 13.701], [2.287, 8.196, 20.753], [6.906, 10.189, 15.753], [8.129, 8.648, 22.949], [5.542, 1.756, 14.742], [6.365, 9.273, 21.257], [0.262, 1.845, 11.929], [8.795, 10.033, 15.325], [8.28, 1.944, 17.622], [8.53, 9.401, 11.609], [3.536, 7.615, 15.595], [9.247, 8.234, 17.794], [6.527, 1.547, 18.102], [3.894, 6.76, 17.133], [1.025, 7.034, 18.66], [7.3, 2.715, 14.028], [4.572, 9.562, 12.728], [10.015, 2.845, 17.095], [1.906, 2.899, 20.815], [2.201, 0.371, 17.36], [9.981, 6.261, 21.222], [9.044, 1.457, 14.578], [9.02, 0.356, 17.256], [4.663, 8.93, 15.233], [1.0, 8.675, 22.78], [2.554, 9.082, 11.094], [7.428, 2.899, 16.196], [1.939, 1.948, 18.203], [5.854, 10.241, 14.054], [1.745, 7.045, 15.45], [5.104, 5.329, 18.163], [0.488, 4.53, 19.541], [0.093, 2.647, 15.21], [2.891, 0.368, 21.257], [4.404, 6.333, 14.549], [6.376, 6.416, 21.139], [9.799, 7.373, 19.176], [8.001, 1.31, 22.968], [5.342, 2.193, 16.657], [8.493, 6.102, 19.304]]}, "structure_after_r2SCAN": {"cell_angstrom": [10.5, 10.5, 32.0], "elements": "Si Si Si O O Si O Si O O O O O Si O Si O Si O O O Si O O Si O O O O O Si Si Si O Si Si O Si O O O O Si O Si O O O O O Si Si O O O Si Si O O O Si O O Si O O O O O O O O O O Hf O Hf Hf Hf O O Hf O O O O O O Hf Hf O Hf Hf O O Hf Hf O O Hf Hf Hf O O O Hf O Hf O Hf Hf O O O O O Hf O O Hf O O O O O O O O O O Hf O O O O O Hf O O Hf O O O Hf W O O O O O O O O Sn W Sn W O O O O Sn O O O W O O O O O O O O Sn O W O Sn O O O W O Sn O", "tags": "011111111000010101011101111100100011001111100111110000000001000010010111211122221121122112212122121221212111221211121122111121211211222121222221111111111111111111111111111111111111111111", "positions_angstrom": [[6.223, 4.49, 6.618], [6.369, 3.978, 9.76], [9.404, 2.32, 11.36], [2.824, 2.964, 11.454], [9.898, 4.262, 14.386], [1.318, 5.621, 10.82], [1.023, 4.885, 9.418], [1.1, 7.977, 14.47], [4.343, 1.107, 17.1], [4.187, 0.811, 5.968], [7.568, 8.087, 6.069], [6.368, 3.982, 8.146], [7.666, 4.291, 5.87], [5.489, 5.474, 13.566], [9.73, 7.758, 7.55], [3.072, 9.675, 12.539], [4.166, 2.169, 8.162], [6.333, 1.105, 11.001], [9.373, 4.705, 7.805], [10.565, 9.064, 15.034], [6.48, 1.219, 12.59], [1.898, 2.126, 12.475], [4.89, 8.663, 6.423], [1.915, 2.864, 13.93], [10.085, 5.408, 13.245], [7.303, 5.141, 10.423], [8.658, 5.874, 12.685], [6.73, 9.93, 10.621], [3.679, 10.112, 8.261], [10.27, 10.38, 7.278], [6.907, 9.467, 9.02], [9.988, 9.17, 8.292], [6.169, 7.696, 6.878], [6.127, 0.39, 8.443], [7.544, 6.271, 11.586], [3.784, 4.267, 11.432], [9.416, 6.224, 5.521], [9.2, 7.764, 6.016], [9.569, 3.191, 9.995], [2.885, 5.581, 11.159], [2.463, 0.648, 12.72], [0.49, 4.886, 11.999], [1.179, 8.708, 10.516], [8.571, 9.499, 8.969], [10.389, 3.931, 8.817], [8.031, 7.673, 10.947], [6.785, 2.477, 10.246], [5.881, 4.407, 19.88], [0.882, 7.141, 10.663], [8.652, 0.904, 11.082], [9.216, 4.729, 6.174], [3.746, 9.859, 6.641], [6.428, 7.874, 8.502], [5.076, 3.48, 6.013], [2.205, 9.547, 6.1], [0.645, 10.102, 5.945], [0.906, 2.618, 6.275], [0.977, 9.071, 8.912], [0.717, 1.18, 5.473], [4.848, 4.207, 10.243], [3.995, 2.358, 6.542], [5.842, 6.102, 6.58], [2.51, 2.918, 6.15], [4.596, 0.791, 8.924], [4.735, 0.964, 10.51], [0.59, 2.769, 7.895], [10.373, 3.712, 5.599], [10.563, 9.415, 11.448], [10.183, 8.895, 5.25], [6.151, 6.429, 12.426], [3.217, 9.115, 17.108], [4.5, 4.401, 12.867], [10.732, 4.897, 25.288], [10.452, 3.729, 21.742], [5.762, 5.072, 21.854], [5.265, 3.44, 22.899], [1.983, 0.762, 25.581], [7.232, 8.671, 26.678], [3.728, 3.424, 26.68], [7.232, 10.144, 25.289], [10.843, 8.77, 20.957], [10.701, 7.74, 23.063], [7.231, 2.172, 25.096], [7.63, 3.937, 22.061], [6.533, 1.312, 21.16], [5.48, 2.128, 27.053], [1.982, 2.132, 27.053], [5.529, 0.935, 23.445], [7.253, 7.863, 22.962], [10.731, 3.426, 26.681], [3.733, 10.147, 25.295], [10.845, 2.185, 22.991], [7.228, 3.423, 26.68], [1.602, 0.862, 16.09], [1.982, 7.38, 27.054], [10.735, 8.675, 26.682], [1.984, 10.096, 21.558], [3.732, 2.175, 25.095], [4.963, 6.846, 19.454], [5.481, 0.761, 25.58], [5.479, 6.009, 25.574], [1.167, 2.809, 19.908], [7.235, 7.421, 25.091], [5.538, 6.371, 23.451], [8.977, 2.128, 27.052], [3.652, 7.49, 22.913], [6.607, 4.649, 14.364], [3.636, 2.176, 22.916], [8.982, 7.378, 27.047], [1.981, 6.014, 25.578], [9.069, 5.314, 21.552], [1.978, 4.575, 27.107], [7.16, 5.856, 17.89], [4.981, 4.096, 17.265], [1.951, 0.902, 23.405], [5.48, 4.569, 27.102], [1.977, 4.884, 21.87], [1.995, 3.495, 23.404], [10.738, 2.177, 25.097], [3.732, 8.673, 26.68], [0.341, 6.762, 13.757], [2.404, 10.162, 19.184], [2.008, 6.283, 23.484], [9.087, 6.156, 23.397], [8.98, 4.57, 27.103], [9.587, 2.504, 19.288], [10.734, 10.147, 25.294], [8.487, 3.169, 12.394], [11.223, 1.185, 21.204], [7.231, 4.894, 25.288], [3.58, 8.301, 19.12], [3.808, 5.77, 21.693], [5.483, 7.376, 27.047], [3.73, 7.424, 25.094], [10.742, 7.426, 25.094], [7.969, 9.523, 13.484], [8.98, 6.009, 25.576], [5.271, 8.837, 22.774], [3.728, 4.897, 25.292], [8.981, 0.759, 25.58], [5.484, 9.818, 27.105], [8.98, 9.819, 27.106], [1.984, 9.823, 27.11], [7.1, 2.208, 22.942], [5.679, 10.222, 21.372], [5.145, 9.682, 19.751], [2.341, 8.683, 13.648], [3.171, 8.383, 21.058], [7.115, 10.345, 15.77], [9.024, 8.726, 23.226], [5.881, 1.941, 14.812], [7.226, 9.304, 21.459], [0.39, 2.0, 11.929], [8.968, 10.131, 15.261], [8.894, 2.103, 17.711], [8.611, 9.46, 11.6], [3.863, 7.691, 15.741], [9.991, 8.46, 18.335], [7.12, 1.856, 18.236], [4.455, 6.787, 17.127], [1.844, 7.232, 18.958], [7.664, 2.969, 14.166], [4.653, 9.686, 12.788], [10.313, 3.054, 16.89], [2.806, 2.961, 21.177], [2.68, 0.538, 17.5], [10.934, 6.351, 21.577], [9.36, 1.468, 14.468], [9.398, 0.488, 17.175], [4.956, 8.999, 15.24], [1.941, 8.832, 23.154], [2.647, 9.115, 11.062], [7.824, 3.016, 16.224], [2.139, 2.049, 18.334], [6.007, 10.398, 14.079], [2.041, 7.28, 15.635], [5.612, 5.448, 18.44], [1.504, 4.672, 19.854], [0.414, 2.606, 15.104], [3.814, 0.483, 21.642], [4.539, 6.45, 14.509], [7.282, 6.459, 21.505], [10.651, 7.511, 19.589], [8.958, 1.461, 23.354], [5.874, 2.398, 16.767], [9.382, 6.182, 19.683]]}, "run_times": ["melt and quench of 2 cells with the learned potential PET-MAD, 64 runs (186 atoms): 2,515 to 9,291 s each on 4 vCPUs (AMD EPYC, Intel Xeon).", "r²SCAN relaxation, 127 runs (186 atoms): 167 to 864 s each on 16 vCPUs (AMD EPYC, Intel Xeon).", "HSE06 single point, 4 runs (186 atoms): 613 to 890 s each on 16 vCPUs (AMD EPYC)."]}